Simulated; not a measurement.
{"formula": "CsLu7S11", "space_group": "Cmce", "property": "an insulator's band gap by Slater's half-occupation idea, a semilocal stand-in for GW", "method": {"name": "the DFT-1/2 method, starting from the crystal as relaxed in r²SCAN+rVV10", "program": "VASP 6.6.1; Quantum ESPRESSO 7.5 for the free atoms' tabulated potentials", "run_in": "PBEsol-1/2", "in_general": "Ferreira, Marques and Teles's method (2008) adds to PBEsol the change in an atom's potential on losing half an electron, cut off to give the widest gap. It is self-consistent, without spin–orbit coupling. Against Tran and Blaha's measured gaps (2017), ours average 0.3 eV too wide for 32 semiconductors (at worst 1.0), and too narrow for five wide-gap oxides (0.5), seven wide-gap halides (1.0), and copper(I) oxide and halides (0.9). Quantum ESPRESSO's atomic code gives that change in the potential, and VASP the levels. Our own scripts trim the change, add it to the PAW data, choose the shells and radii, and find the band edges.", "caveats": ["Its base functional and its rule for d shells were kept here partly because the alternatives overshot measured gaps further, and this crystal may have been among those compared."]}, "caution": "Some of these results are doubtful; see the notes after them.", "structure": {"cell": {"a": 15.157, "b": 13.294, "c": 18.701}, "sites": [["Cs", "8f", 0, 0.0884, 0.0921], ["Lu", "8c", 0.25, 0.25, 0], ["Lu", "8d", 0.3764, 0, 0], ["Lu", "8f", 0, 0.0964, 0.6755], ["Lu", "16g", 0.127, 0.1742, 0.3269], ["Lu", "16g", 0.2434, 0.0797, 0.8409], ["S", "8e", 0.25, 0.2628, 0.25], ["S", "8f", 0, 0.0742, 0.4097], ["S", "8f", 0, 0.2377, 0.2464], ["S", "16g", 0.1263, 0.1612, 0.5824], ["S", "16g", 0.1277, 0.1727, 0.9166], ["S", "16g", 0.1294, 0.002, 0.7453], ["S", "16g", 0.2447, 0.0861, 0.4175]], "relaxed_in": "r²SCAN+rVV10", "starting_structure": "a measured one from the Crystallography Open Database"}, "values": {"band_gap_in_PBEsol-1/2_in_eV": 3.15, "excess_of_the_least_direct_gap_over_the_band_gap_in_PBEsol-1/2_in_eV": 0.05}, "notes_on_the_results": {"notes": ["Band gap in PBEsol-1/2, by VASP, on the structure that r²SCAN+rVV10 gave: 3.15 eV, indirect, from Γ to the zone-boundary point k = (1, 0, 0). The least direct gap is 3.21 eV, at the zone-boundary point k = (1, 0, 0). Here k is in the reciprocal axes of the conventional cell.", "In plain PBEsol, the valence top's projection on the atoms' orbitals is 85% S p. Half an electron was taken from S 3p.", "The radius was scanned on a coarser k-mesh, where plain PBEsol gives a gap of 1.69 eV. With S 3p's potential cut off at 1.57, 1.83 and 2.14 Å, the gap is 2.98, 3.15 and 2.96 eV, so 1.83 Å was taken.", "With the correction, Lu 4f holds 14% of the top on that mesh, short of the quarter from which a shell is corrected. Correcting it too would give 3.36 eV there, in place of 3.15. That threshold is only a convention, and a like crystal may fall on its other side.", "With the correction, the projection is 81% S p and 14% Lu f at the valence top, and 80% Lu d and 11% S d at the conduction bottom. Lu f wasn't corrected, and PBEsol puts filled f levels too high, so its share of the top may narrow the gap.", "Band gap in r²SCAN+rVV10 itself, by our DFT code in the ground state: 2.16 eV, indirect, from Γ to the zone-boundary point k = (1, 0, 0)."], "on_the_method": {"caveats": ["Lu f wasn't corrected, and PBEsol puts filled f levels too high, so its share of the top may narrow the gap."]}}, "run_times": {"this_calculation": ["VASP, PBEsol-1/2 ground state and band-edge search, with the coarser runs that choose the correction (76 atoms, 8 k-points): 2.9 h on 60 vCPUs (Intel Xeon)."]}}